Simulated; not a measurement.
{"formula": "HfAu2", "space_group": "I4/mmm", "property": "Raman spectrum", "method": {"name": "harmonic modes at Γ, from force constants by displacements in r²SCAN", "program": "The DFT code, with our own scripts for the modes and their symmetries", "known_error": "In our tests on 8 metals, half of 23 measured Raman lines were met within 2.1%, but three were 13 to 15% off."}, "notes": ["The lines' areas aren't calculated.", "Scattering by magnons is left out.", "The k-points can move a metal's low modes far: in our tests a denser mesh raised one by half in one metal, and made a large imaginary one real in another.", "The values leave out spin–orbit coupling."], "caution": "Some of these results are doubtful; see the notes after them.", "values": {"lines_allowed_by_symmetry": 2, "strongest_line_cm-1": null, "strongest_line_percent_of_area": null, "strongest_line_efficiency_1e-9_per_cm_per_sr": null, "total_efficiency_1e-9_per_cm_per_sr": null, "lines": [{"frequency_cm-1": 105, "symmetry": "Eg", "kinetic_energy_and_motion": "Au 100%"}, {"frequency_cm-1": 138, "symmetry": "A1g", "kinetic_energy_and_motion": "Au 100%"}], "optical_modes_by_where_symmetry_allows_them": {"Raman": "A1g + Eg", "infrared": "A2u + Eu"}}, "structure": {"cell": {"a": 3.553, "c": 8.723}, "sites": [["Hf", "2a", 0, 0, 0], ["Au", "4e", 0, 0, 0.3325]], "relaxed_in": "r²SCAN", "starting_structure": "a calculated one from the Materials Project"}, "ground_state": {"method": "r²SCAN", "program": "dft", "energy_above_hull_meV_per_atom": 0, "magnetic_order": "ferromagnetic", "kind_of_order_is_decided_in_this_method": false}, "notes_on_the_results": {"notes": ["In r²SCAN the crystal has no gap, so any laser would be in resonance.", "A separate calculation of its harmonic spectrum, by frozen waves, found no imaginary mode at its own wavevectors.", "The remaining notes are on the crystal's structure and ground state.", "The magnetic order is undecided, since the lowest states are too close to rank with confidence. DFT often gives a metal weak moments that the real one lacks, so this one's may not be real."]}, "run_times": {"this_property": ["r²SCAN finite-difference Γ-point phonons with their ground state (3 atoms, 4,000 k-points, spin-polarised): 3.0 min on 16 vCPUs (Intel Xeon)."]}}